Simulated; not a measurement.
{"formula": "ZrTiO4", "space_group": "P2/c", "property": "band gap's change with temperature", "method": {"name": "the non-adiabatic theory of Allen, Heine and Cardona, with r²SCAN's electrons and harmonic phonons from displaced atoms in a supercell", "program": "VASP 6.6.1, with our DFT code for the Born charges and the electronic permittivity; UPET 0.3.1 for the learned potentials; phonopy 4.13.0 to test the phonons; and our own scripts for the force constants, the longest polar waves and Fröhlich's estimate", "known_error": "In our tests on tetrahedral group IV, III–V and II–VI semiconductors, 12 slopes near 300 K were typically 12% off measurement, mostly too gentle, and 15 zero-point shifts 40% off (most against the values in Miglio et al., arXiv:2011.12765), mostly too large in size, but other crystals may err far more: in LiH the method missed nearly all of the gap's measured fall from 0 to 300 K."}, "notes": ["Each shift, and each change of the cell, is from the static crystal, whose atoms are at rest. A band edge's shift is positive upward in energy. The edges' wave vectors are the ground state's, and a real or warm crystal may order its valleys otherwise. Excitons, spin–orbit coupling and the phonons' anharmonicity are left out.", "The phonons were calculated in one supercell, of 96 atoms and with one wave vector for its electrons, and interpolated to a mesh of 16×16×14, with a correction for longer polar waves.", "A broadening of the levels by 20 meV leaves the polar phonons' part of the slope unsure by about 20%, and usually too steep.", "Fröhlich's binding, αħω, is what the field of the polar phonons alone would give a carrier at its band edge, and is only for comparison. Its mass is the square of the mean of √m over directions and over the edge's bands, a polar phonon's energy from the edge.", "A band edge's k is in the reciprocal vectors of the cell that is given.", "The remaining notes are on the crystal's structure and ground state.", "In a wide-gap oxide of Ti, V, Nb, Ta, Mo or W, the gap in r²SCAN is typically 0 to 15% below the measured edge of absorption, by our tests."], "caution": "Some of these results are doubtful; see the notes after them.", "structure": {"cell": {"a": 4.901, "b": 5.186, "c": 5.047, "beta": 97.34}, "sites": [["Zr", "2e", 0, 0.237, 0.25], ["Ti", "2f", 0.5, 0.6948, 0.25], ["O", "4g", 0.239, 0.0776, 0.5915], ["O", "4g", 0.2558, 0.4355, 0.9941]], "relaxed_in": "r²SCAN", "starting_structure": "a calculated one from the Alexandria database"}, "values": {"slope_at_300_K_meV_per_K": null, "zero_point_shift_meV": null, "shift_at_300_K_meV": null, "change_from_0_to_300_K_meV": null, "band_gap_at_300_K_in_r²SCAN_eV": null, "by_vibrations_at_a_fixed_lattice": {"slope_at_300_K_meV_per_K": -0.45, "zero_point_shift_meV": -484, "shift_at_300_K_meV": -542}, "valence_edge_at_a_fixed_lattice": {"at": "Γ", "slope_at_300_K_meV_per_K": 0.26, "zero_point_shift_meV": 234, "shift_at_300_K_meV": 270}, "conduction_edge_at_a_fixed_lattice": {"at": "a point near k = (0.41, 0.5, 0.41)", "slope_at_300_K_meV_per_K": -0.19, "zero_point_shift_meV": -250, "shift_at_300_K_meV": -272}, "frohlich_coupling": {"hole": 2.8, "electron": 3.2}, "frohlich_binding_meV": {"hole": 232, "electron": 260}, "frohlich_mass_m_e": {"hole": 2.4, "electron": 3.0}, "mean_electronic_permittivity": 5.7, "mean_static_permittivity": 27.4, "mean_polar_phonon_meV": 82, "mean_phonon_meV": 49, "rms_displacement_along_one_axis_pm": {"O": {"0 K": 5.3, "300 K": 7.1}, "Ti": {"0 K": 3.7, "300 K": 5.7}, "Zr": {"0 K": 3.3, "300 K": 5.8}}}, "measured": ["Measured on ZrTiO4 (Pbcn): static permittivity 43.1 (ceramic, cation-disordered, at 8.25 GHz).", "Measured on ZrTiO4 (Pbcn): static permittivity 42 (ceramic, at 7 GHz)."], "ground_state": {"method": "r²SCAN", "program": "our DFT code", "energy_above_hull_meV_per_atom": 5, "band_gap_eV": 3.49, "magnetic_order": "none"}, "notes_on_the_results": {"notes": ["The crystal distorts, or has imaginary modes at rest or under a slight strain, in the learned potential PET-OMAD, which relaxes the structure in place of DFT.", "The thermal expansion is left out, since in the learned potential PET-MAD, which relaxes the structure in place of DFT, the crystal's phonons, averaged over its pulls and pushes, have an imaginary mode of 84i cm⁻¹.", "It may be unstable, or turn so under a slight strain, but a potential can also invent such a mode.", "Without the expansion there are no totals, and the values at a fixed lattice aren't those of a real crystal.", "Halving that mesh moves the shifts at 0 and 300 K by 2 and 1 meV, and the slope by 0.00 meV/K.", "In VASP's runs for the vibrations, the gap between the wave vectors of the ground state's edges is 3.48 eV before any shift."]}, "run_times": {"this_property": ["Our DFT code, r²SCAN single point (12 atoms, 90 k-points): 8 s on 4 vCPUs (AMD EPYC).", "Our DFT code, r²SCAN DFPT permittivity and Born charges with their ground state (12 atoms, 90 k-points, further k-points of its own for the field's response): 7 s on 16 vCPUs (AMD EPYC).", "The learned potential PET-OMAD, relaxation, and quasi-harmonic phonons in supercells (12-atom unit cell): 1.7 min on 4 vCPUs (Intel Xeon).", "The learned potential PET-MAD, relaxation, and quasi-harmonic phonons in supercells (12-atom unit cell): 2.6 min on 4 vCPUs (Intel Xeon).", "Our DFT code, r²SCAN single point with band energies, 7 runs (12 atoms, 90 k-points): from 6 s (bands at 5 k-points) to 9 s (bands at 15 k-points) on 4 vCPUs (AMD EPYC), summing to 50 s."]}}